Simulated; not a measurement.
{"formula": "Rb3Tm2Cu4Br13", "space_group": "Pn-3", "property": "surface energy and band edges", "of": {"face": "(1 0 0)", "terminations": ["2 Cu, with 2 Br at 1.04 Å beneath it as cut", "Rb3Br5, with 2 Cu at 1.39 Å beneath it as cut"]}, "method": {"name": "r²SCAN+rVV10 on a slab", "program": "our DFT code"}, "notes": ["The cut breaks 10.1 Rb–Br (3.53 to 4.17 Å), 3.4 Cu–Br (2.42 to 2.43 Å) and 1.7 Tm–Br (2.75 Å) bonds per nm², for the two new faces together.", "The slab's two sides differ, so its energy and stress are their means, and any pair of numbers is in the order of the terminations.", "The slab is bare and stoichiometric. A learned potential (PET-OMat) chose its cut.", "The remaining notes are on the crystal's structure and ground state.", "Tm is calculated as trivalent, with its 4f electrons held in the core, so their moment and levels are left out. Its PAW file is pslibrary's, regenerated with an added f projector that was set by agreement with VASP.", "r²SCAN+rVV10 puts Cu's and Ag's filled d levels too high, so such a compound's gap is typically 1 to 2 eV too narrow, and can close."], "caution": "Some of these results are doubtful; see the notes after them.", "structure": {"origin_choice": 2, "cell": {"a": 10.889}, "sites": [["Rb", "6d", 0.25, 0.75, 0.75], ["Tm", "4b", 0, 0, 0], ["Cu", "8e", 0.3781, 0.3781, 0.3781], ["Br", "2a", 0.25, 0.25, 0.25], ["Br", "24h", 0.0146, 0.2503, 0.9733]], "relaxed_in": "r²SCAN+rVV10", "starting_structure": "a measured one from the Crystallography Open Database", "slab": {"atoms": 88, "thickness_A": 21.8, "surface_cell": {"a": 10.89, "b": 10.89, "gamma": 90.0}}}, "values": {"mean_surface_energy_J_per_m2": null, "ionisation_energy_eV": null, "electron_affinity_eV": null}, "ground_state": {"method": "r²SCAN+rVV10", "program": "our DFT code", "energy_above_hull_meV_per_atom": 10, "magnetic_order_without_4f_moments": "none"}, "notes_on_the_results": {"notes": ["As cut, the slab has an electric field inside, from a polar cut or from charge that passes between its sides, and it wasn't relaxed. Another termination of this face needn't have one. Such a field tilts a slab's levels, and makes its energy depend on its thickness. So its figures are unreliable, and none is given as a value.", "The remaining notes are on the crystal's structure and ground state.", "r²SCAN binds monovalent Cu in halides too weakly against divalent Cu and the metal, by 0.3 to 0.5 eV for each Cu atom in our tests against measurement. So it makes the real CuCl, CuBr and CuI unstable, and halides with less Cu too stable. Tm's empty 4f level may really lie below the conduction band, and narrow the gap."], "on_the_method": {"known_error": "None applies, since it gives no value."}}, "run_times": {"this_property": ["The learned potential PET-OMat, first guess at the structure, which DFT may not use (44 atoms): 10 s on 4 vCPUs (AMD EPYC).", "The learned potential PET-OMat, screening and relaxations of candidate slabs, 6 runs: from 11 s (at most 128 atoms) to 10 min (at most 200 atoms, 6 faces) on 16 vCPUs, summing to 24 min.", "Our DFT code, r²SCAN+rVV10 relaxation in a fixed cell, 6 runs (cell with vacuum): from 71 s (88 atoms, 4 k-points, 7 steps) to 7.5 min (176 atoms, 2 k-points, 8 steps) on 16 vCPUs, summing to 21 min.", "Our DFT code, r²SCAN+rVV10 single point, 25 runs: from 18 s (44 atoms, 16 k-points) to 16 min (132 atoms, 20 k-points, cell with vacuum) on 16 vCPUs, summing to 83 min.", "Our DFT code, r²SCAN+rVV10 single point with band energies, 5 runs: from 8 s (44 atoms, 3×3×3 k-mesh, bands at 1 k-point) to 9.5 min (176 atoms, 2 k-points, bands at 10 k-points, cell with vacuum) on 16 vCPUs, summing to 15 min.", "Our DFT code, HSE06 single point with band energies (44 atoms, 4 k-points, bands at 1 k-point): 3.9 min on 32 vCPUs (Intel Xeon).", "Our DFT code, HSE06 single point (44 atoms, 4 k-points, cell with vacuum): 38 min on 16 vCPUs (AMD EPYC).", "Together these used 50 vCPU-hours.", "These runs were for 7 cuts of its faces together."]}}